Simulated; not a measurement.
{"material": "Fm-3m Ag(100) on P-6m2 NbN(10-10)", "family": "joints between two conductors", "design": {"substrate": "NbN P-6m2", "film": "Ag", "fit": 1}, "method": "One abrupt interface between two stoichiometric slabs in vacuum, at 0 K, with the film strained to the substrate. Indices are on the axes of each space group's standard setting. Each crystal was relaxed beforehand in r²SCAN+rVV10 in VASP. The learned potential PET-MAD ranked its faces and endings, and with D3 chose the arrangement, and but for magnetic metals and some other magnets set the film's thinning and inner displacements and each slab's far face, which DFT holds as they are. r²SCAN+rVV10 in our DFT code (PAW, 480 eV, dipole correction) relaxed up to 6 Å on each side of the interface, and the same atoms of each slab alone, for up to three pairs of endings. The values are those of the pair with the highest work of separation less the cost of its two cuts, which is the potential's less what the bare slabs gain in DFT.", "check_against_measurements": {"summary": "The works were compared with published values for 30 pairs. The 6 pairs of solid elements, whose values rest on estimated surface energies, were 0.27 J/m² off (root mean square), but the 24 of a metal on a carbide, nitride or boride, mostly measured as liquid drops and then raised by 28% (the median by which the solid metals' calculated surface energies exceed their liquids' measured surface tensions), were 1.3 J/m² too high on average, and their differences hardly beat predicting none (1.15 against 1.26 J/m²). The work functions of 41 faces, nearly all of elements, were 0.31 eV off, and 0.11 eV too low on average. Works between other compounds, and the distance, are unchecked. About a fifth of the library was added after this comparison: most of its magnets, ordered alloys and semimetals, every crystal of over 24 atoms, and those with Pr, Nd or a noble gas.", "properties": {"work of separation": {"bar": "missed, with an error in a change of 1.18 J/m², against a bar of 0.45 and 1.44 for predicting no change", "least_change_taken_as_resolved": "1.45 J/m²"}, "contact potential": {"bar": "missed, with an error in a change of 0.41 eV, against a bar of 0.30 and 0.82 for predicting no change", "least_change_taken_as_resolved": "0.45 eV"}}}, "warnings": ["Nothing tests how far the two crystals would react in time, or whether this interface could be grown. Other faces, endings or oxygen contents can give very different values."], "substrate": {"formula": "NbN", "space_group": "P-6m2", "lattice_lengths_A": [2.948, 2.948, 2.873], "face": "(10-10)", "cells_in_the_ending": 1, "outer_planes_before_relaxing": "N, Nb at 0.9 Å, N at 2.6 Å", "on_the_relaxed_bare_face": "each element's outermost atom lies at a depth of 0.0 Å for N and 0.6 Å for Nb", "bare_work_function_eV": 5.64}, "film": {"formula": "Ag", "space_group": "Fm-3m", "lattice_lengths_A": [4.083, 4.083, 4.083], "face": "(100)", "cells_in_the_ending": 1, "outer_planes_before_relaxing": "Ag, Ag at 2.0 Å", "note": "The lattice lengths are the unstrained crystal's, and the bare levels the strained film's.", "bare_work_function_eV": 4.28}, "fit": "1 cell of Ag(100) on 1 of NbN(10-10), with [01-1] along [0001], in 8.5 Å² and 16 atoms; the film is strained by +2.1% and −0.5% in the plane and −1.1% along its normal", "values": {"work_of_separation_J_per_m2": 1.86, "shortest_distance_across_A": 2.26, "contact_potential_eV": -1.36}, "standard_errors": {}, "definitions": {"work_of_separation_J_per_m2": "The energy to part the interface into two relaxed slabs, with the film still strained.", "shortest_distance_across_A": "The shortest distance between an atom of the substrate and one of the film.", "contact_potential_eV": "The film's work function less the substrate's, on the bare faces that join."}, "search": ["the learned potential PET-MAD, with D3's dispersion, relaxed 32 placings, and has a work of separation of 1.75 J/m² for this one", "NbN ends, before relaxing and in one cell of its face, in N, Nb at 0.9 Å, N at 2.6 Å"], "other_endings": [], "bonding": "shortest distance across 2.26 Å (Ag–N, the film's atom first); contacts within 1.17 times their covalent radii and 0.7 Å of both atoms' shortest: Ag–N 11.8 per nm² at 2.26 Å", "structure": {"cell_A": [[2.873, 0.0, 0.0], [0.0, 2.948, 0.0], [0.0, 0.0, 38.4]], "symbols": "Nb N Nb N Nb N Nb N Nb N Ag Ag Ag Ag Ag Ag", "substrate_atoms": 10, "positions_from_the_learned_potential_A": [[2.87, 2.95, 7.64], [1.43, 1.47, 8.48], [2.87, 1.47, 10.16], [1.43, 2.95, 11.02], [0.0, 2.95, 12.73], [1.44, 1.47, 13.58], [0.0, 1.47, 15.29], [1.43, 0.0, 16.13], [0.0, 0.0, 17.86], [1.44, 1.47, 18.5], [2.87, 0.0, 30.76], [1.43, 1.47, 28.78], [0.0, 0.0, 26.76], [1.44, 1.48, 24.75], [0.0, 0.02, 22.73], [1.44, 1.5, 20.75]], "relaxed_positions_A": [[2.87, 2.95, 7.64], [1.43, 1.47, 8.48], [2.87, 1.47, 10.16], [1.43, 2.95, 11.02], [0.0, 2.95, 12.73], [1.44, 1.47, 13.58], [0.0, 1.47, 15.28], [1.44, 0.0, 16.13], [0.0, 0.0, 17.84], [1.44, 1.48, 18.48], [2.87, 0.01, 30.8], [1.43, 1.48, 28.82], [0.0, 0.01, 26.79], [1.44, 1.48, 24.76], [0.0, 0.01, 22.72], [1.44, 1.49, 20.73]], "largest_force_eV_per_A": 0.018}, "run_times": ["structure search with the learned potential PET-MAD and D3 (16 atoms): 124 s on 16 vCPUs (AMD EPYC).", "r²SCAN+rVV10 relaxation of a slab in our DFT code, 3 runs (6 to 16 atoms): 14 to 24 s each on 16 vCPUs (AMD EPYC).", "r²SCAN+rVV10 single point of a slab in our DFT code, 3 runs (6 to 16 atoms): 11 to 17 s each on 16 vCPUs (AMD EPYC, Intel Xeon)."]}